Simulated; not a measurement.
{"formula": "TiVO4", "space_group": "P2_1/c", "property": "magnetic ground state among collinear orders", "method": {"name": "r²SCAN+U (U = 1.4 eV on Ti and 1 eV on V)", "program": "dft", "known_error": "On oxides and halides with a U in our tests, it told rightly whether a magnet has a net moment or is an antiferromagnet in 158 of 184, missed measured ordered moments by 0.3 μB on average, and gave an order to 10 of 11 that really have none. Its competing phases and elements may have used any of our builds. Put on one zero, their energies agreed within 0.13 meV per atom in nine of ten, but about one magnetic run in fifty ended in another state."}, "notes": ["The moments are spins alone, and a site's is that within a sphere whose radius is about 0.4 of its atom's shortest bond.", "A label such as O4 counts that element's sites, in the structure's order.", "A real form can lie above another if it is made at high pressure or temperature. DFT can also misrank two forms, as r²SCAN puts rutile above anatase, and hcp Co above bcc.", "A U can give moments to a compound with one d electron that really has none, as it does the metal SrVO₃, and VO₂, whose ions really pair."], "caution": "Some of these results are doubtful; see the notes after them.", "structure": {"cell": {"a": 7.34, "b": 4.629, "c": 9.663, "beta": 128.86}, "sites": [["Ti", "4e", 0.1049, 0.0247, 0.1867], ["V", "4e", 0.3663, 0.0047, 0.5799], ["O", "4e", 0.1174, 0.7148, 0.8574], ["O", "4e", 0.1279, 0.2199, 0.0196], ["O", "4e", 0.3734, 0.1877, 0.3962], ["O", "4e", 0.3794, 0.749, 0.7222]], "relaxed_in": "r²SCAN+U (U = 1.4 eV on Ti and 1 eV on V)", "starting_structure": "a calculated one from the Alexandria database"}, "values": {"magnetic_order": "ferromagnetic", "kind_of_order_is_decided_in_this_method": true, "net_moment_μB_per_formula_unit": 1.0, "magnetisation_T": 0.18, "site_moments_μB": {"V": 0.78, "O4": -0.07}, "list_of_orders": [{"order": "parallel spins", "energy_meV_per_magnetic_atom": 0}, {"order": "spins opposed in none of the V–V pairs at 3.17 Å, none at 3.45 Å and all at 4.57 Å", "energy_meV_per_magnetic_atom": 1.0}, {"order": "spins opposed in half of the V–V pairs at 3.17 Å, none at 3.45 Å and half at 4.57 Å", "energy_meV_per_magnetic_atom": 3.2}, {"order": "spins opposed in all of the V–V pairs at 3.17 Å, none at 3.45 Å and all at 4.57 Å", "energy_meV_per_magnetic_atom": 6.1}]}, "ground_state": {"method": "r²SCAN+U", "program": "dft", "energy_above_hull_meV_per_atom": 55}, "notes_on_the_results": {"notes": ["By their coarse meshes of k-points, the list's energies can be several meV off.", "Another structure of this formula, one from Alexandria in space group C2/m, lies 49 meV per atom below the crystal.", "This is the lowest state found from 15 collinear starts. The list's distances and energies, per V, are from rougher runs with fewer k-points, on the structure relaxed from parallel spins. With the full k-points, and relaxed only where that promised a gain, the best other state lies 1.0 meV per V higher. The list leaves out further states, from +6.1 up.", "The electrons with a U may settle in several states, and this is the lowest that a search found in this cell."]}}